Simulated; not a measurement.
{"formula": "Sr3PtSn2", "space_group": "Pnma", "property": "Mössbauer parameters", "of": {"nucleus": "119Sn"}, "method": {"name": "r²SCAN", "program": "dft", "known_error": "In our tests its isomer shifts missed 27 measured ones by 0.12 mm/s on average, and its splittings were typically a quarter off, and too large for tin(II)."}, "notes": ["The parameters are for atoms at rest. Velocities are for the γ ray of 23.87 keV. The splitting has the sign of eQVzz, for the excited level's tabulated quadrupole moment Q of −132 mb (Stone, IAEA, INDC(NDS)-0833, 2021). A site's number counts its element's sites in the structure's order.", "The isomer shift is against CaSnO₃ or SnO₂, from the density at the nucleus by a straight line that is fitted to the measured shifts of 27 sites. How well it ranks similar crystals hasn't been tested.", "Spin–orbit coupling is left out, which can move the gradients at and beside Pt and Sn. In our tests it moved some heavy elements' by next to nothing, and Bi's in Bi₂Se₃ by over half."], "values": {"sites": {"Sn1": {"isomer_shift_mm_per_s": 1.99, "quadrupole_splitting_mm_per_s": -0.48, "Vzz_1e21_V_per_m2": 5.74, "asymmetry": 0.26, "Vzz_axis": "at 36° to its shortest bond (to Pt)"}, "Sn2": {"isomer_shift_mm_per_s": 1.91, "quadrupole_splitting_mm_per_s": -0.24, "Vzz_1e21_V_per_m2": 2.89, "asymmetry": 0.08, "Vzz_axis": "at 66° to its shortest bond (to Pt)"}}, "mean_isomer_shift_mm_per_s": 1.95}, "structure": {"cell": {"a": 13.022, "b": 4.714, "c": 12.882}, "sites": [["Sr", "4c", 0.0613, 0.25, 0.1194], ["Sr", "4c", 0.2155, 0.25, 0.7979], ["Sr", "4c", 0.3905, 0.25, 0.0504], ["Pt", "4c", 0.1223, 0.25, 0.3643], ["Sn", "4c", 0.2919, 0.25, 0.4893], ["Sn", "4c", 0.4701, 0.25, 0.8037]], "relaxed_in": "r²SCAN", "starting_structure": "a calculated one from the Alexandria database"}, "ground_state": {"method": "r²SCAN", "program": "dft", "energy_above_hull_meV_per_atom": 60, "magnetic_order": "none"}, "notes_on_the_results": {"notes": ["By Löwdin's projections, Sn1's valence shell holds 1.38 s and 3.15 p electrons, of which the p orbital along the axis of Vzz holds 0.98 electrons, and the two across it 1.08 each on average; Sn2's valence shell holds 1.35 s and 3.11 p electrons, of which the p orbital along the axis of Vzz holds 1.03 electrons, and the two across it 1.04 each on average. These counts move charge from anions to cations, so they compare only between sites with like neighbours, and to about 0.03 electron. In our tests an imbalance of under 0.2 electron followed the gradient poorly. In a few test crystals an s electron was worth about +3.6 mm/s of shift, and a p electron −0.4."]}, "run_times": {"this_property": ["r²SCAN single point with electric field gradients, 2 runs (24 atoms): 34 s (126 k-points) and 55 s (264 k-points) on 16 vCPUs (Intel Xeon).", "r²SCAN single point (24 atoms, 126 k-points): 54 s on 16 vCPUs (Intel Xeon).", "Together these used 38 vCPU-minutes."]}}